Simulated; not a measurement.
{"formula": "CoTiTeO6", "space_group": "P-31c", "property": "magnetic ordering temperature, exchange couplings and magnons", "method": {"name": "r²SCAN+U (U = 2.3 eV on Co and 1.4 eV on Ti) fit to collinear orders' energies, with a classical Monte Carlo", "program": "The DFT code and UppASD 6.0.2", "known_error": "On oxides and fluorides with a U it was mostly too low, and came within a quarter of the measured ordering temperature for 7 of 9 in our first test but only 1 of 11 in a second, where it gave 0.1 to 2 times the measured one, and it was far too high for a ferromagnetic iodide."}, "notes": ["The couplings are from the energies of collinear orders, with the relaxed crystal held. 11 runs were made, in cells of up to 36 atoms. The k-meshes have 24 to 48 points.", "The magnons are from linear spin-wave theory without anisotropy.", "The Curie–Weiss temperature is much rougher than an ordering temperature, and can have the wrong sign where couplings compete.", "A coupling's neighbours are the number of such pairs that an atom of its first site has, on average.", "With the same couplings, quantum spins S would have mean-field and Curie–Weiss temperatures (S + 1)/S times as large as these classical ones.", "With a U the couplings and magnons may still be too strong. Classical spins order too low, which can hide that in the temperature.", "The values leave out spin–orbit coupling.", "The remaining notes are on the crystal's structure and ground state.", "In our tests on oxides, the gap in r²SCAN with a U missed measured ones by 0.5 eV on average, and was about as often too wide as too narrow.", "r²SCAN+U can choose the wrong magnetic order, or give one to a crystal that really has none."], "values": {"neel_temperature_K": 14, "mean_field_temperature_K": 17, "curie_weiss_temperature_K": -16, "model_keeps_the_order": true, "magnon_bandwidth_meV": 3.1, "fastest_magnon_speed_km_per_s": 2.0, "slowest_magnon_speed_km_per_s": 1.6, "mean_spins_with_what_they_induce_μB": {"Co": 3.0}, "chief_couplings": [{"pair": "Co–Co", "distance_Å": 4.46, "neighbours": 2, "spins": "opposed", "J_meV": -0.09}, {"pair": "Co–Co", "distance_Å": 5.09, "neighbours": 6, "spins": "parallel", "J_meV": 0.03}, {"pair": "Co–Co", "distance_Å": 6.77, "neighbours": 6, "spins": "opposed", "J_meV": -0.69}]}, "structure": {"cell": {"a": 5.093, "c": 8.925}, "sites": [["Co", "2b", 0, 0, 0], ["Ti", "2c", "1/3", "2/3", 0.25], ["Te", "2d", "2/3", "1/3", 0.25], ["O", "12i", 0.006, 0.358, 0.6333]], "relaxed_in": "r²SCAN+U (U = 2.3 eV on Co and 1.4 eV on Ti)", "starting_structure": "a calculated one from the Alexandria database"}, "ground_state": {"method": "r²SCAN+U", "program": "dft", "energy_above_hull_meV_per_atom": 51, "magnetic_order": "antiferromagnetic"}, "notes_on_the_results": {"notes": ["They are fitted to E = −Σ J e·e over pairs of unit vectors, so a positive J favours parallel spins. There are 4 couplings, out to 8.9 Å, which take in those of longer bonds. Of the couplings, 1 is too small to tell from none, and taken as none. The fit has no separate term for 2 bonds within that reach, the shortest at 6.77 Å, so their couplings are either missing or taken in by others. The fit misses the energies by 0.01 meV per spin, where those energies span 4.4 meV per spin.", "All of one atom's couplings add up to: Co +4.51 meV. In such a sum each counts as positive where it favours this order. In the model, parallel spins lie 4.4 meV per spin above this order, with the structure held.", "In the model this order is stable against every small turn, so no spiral, canting or other order lies lower."]}, "run_times": {"this_property": ["r²SCAN+U single point, 2 runs (18 atoms, 48 k-points, spin-polarised): 13 to 19 s each on 4 vCPUs.", "r²SCAN+U single point, 9 runs (36 atoms, spin-polarised): from 14 s to 26 s (both of those: 24 k-points) on 16 vCPUs (AMD EPYC), summing to 2.9 min.", "UppASD, classical Heisenberg Monte Carlo temperature scan with the model's ground state and spin waves (2 spins and 14 couplings per cell, supercells of some thousands of spins): 20 s on 16 vCPUs (AMD EPYC).", "Together these used 53 vCPU-minutes."]}}